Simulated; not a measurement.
{"formula": "Eu(HCO2)(SO4)·H2O", "space_group": "P4_3", "property": "a calculation that gave no result", "of": {"calculation": "magnetocrystalline anisotropy", "settings": {"functional": "r2SCAN", "self-consistent": true}}, "method": {"name": "magnetocrystalline anisotropy, for the crystal as relaxed in r²SCAN+rVV10", "program": "dft"}, "notes": ["The remaining notes are on the crystal's structure and ground state.", "r²SCAN puts Eu's filled 4f levels too high, which narrows the gap of a compound of divalent Eu or closes it, and its volume can be 5% too small. It also binds trivalent Eu too weakly, by about 0.6 eV for each Eu atom beyond its usual error, in our test against measurement.", "Beside the open 4f shell of trivalent Ce, Eu or Yb, the gap in r²SCAN+rVV10 usually opens at the 4f levels, and was 4 to 8 times too narrow in our tests on five oxides.", "r²SCAN+rVV10 can choose the wrong magnetic order, or give one to a crystal that really has none."], "caution": "The crystal's structure or ground state is in some doubt; see the notes after the results.", "structure": {"cell": {"a": 6.905, "c": 11.47}, "sites": [["Eu", "4a", 0.1214, 0.3785, 0], ["H", "4a", 0.0463, 0.8725, 0.9568], ["H", "4a", 0.179, 0.6074, 0.7776], ["H", "4a", 0.3881, 0.5523, 0.8202], ["C", "4a", 0.1303, 0.8758, 0.0379], ["S", "4a", 0.2249, 0.386, 0.3114], ["O", "4a", 0.0371, 0.8221, 0.332], ["O", "4a", 0.096, 0.3852, 0.2095], ["O", "4a", 0.1101, 0.4222, 0.4172], ["O", "4a", 0.1741, 0.7183, 0.0865], ["O", "4a", 0.1986, 0.6799, 0.5769], ["O", "4a", 0.2572, 0.5832, 0.8466], ["O", "4a", 0.3746, 0.5404, 0.2982]], "relaxed_in": "r²SCAN+rVV10", "starting_structure": "a measured one from the Crystallography Open Database"}, "ground_state": {"method": "r²SCAN+rVV10", "program": "dft", "energy_above_hull_meV_per_atom": 43, "magnetic_order": "ferromagnetic"}, "notes_on_the_results": {"notes": ["The anisotropy is not settled, since the spins' response to spin–orbit coupling comes out unstable. An unstable response may be the method's fault, or the calculated collinear order may be no minimum.", "The remaining notes are on the crystal's structure and ground state.", "Its Eu has a moment of about 6 μB, which marks it as trivalent, or nearly so. The real trivalent ion has no moment in its ground state, since its orbital moment, which is left out here, cancels its spin. r²SCAN+rVV10 also puts its one empty majority-spin 4f level at or just above the Fermi level, which closes any real gap or makes it far too narrow."]}, "run_times": {"this_calculation": ["r²SCAN single point with force-theorem magnetic anisotropy, stopped by an error, 3 runs (52 atoms, 32 k-points, spin-polarised): 2.6 to 4.0 min each on 16 vCPUs (AMD EPYC), summing to 9.7 min."]}}